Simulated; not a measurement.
{"formula": "La3Pd6Sn5", "space_group": "Pmmn", "property": "Bader charges", "method": {"name": "r²SCAN, with Bader's analysis of the density", "program": "our DFT code", "known_error": "In our tests on over 100 crystals, our DFT code's and VASP's mean charges of an element differed by 0.01 e in the median, and by about 0.3 e at most, in perchlorates, where our DFT code's match a calculation with all the electrons."}, "notes": ["Sites are numbered by element in the order of the structure's list, and are given only where an element's atoms differ by 0.05 e or more.", "A Bader charge is not an oxidation state: in a salt it's usually smaller, and in an alloy it also counts how the atoms share the space.", "Our own script averages the atoms' charges, and gives any maximum of the density on a bond between two like atoms of a non-metal or metalloid to those atoms.", "Electrons between the atoms, as in an electride, count as an atom's unless the density has a maximum there.", "The values leave out spin–orbit coupling."], "structure": {"origin_choice": 2, "cell": {"a": 4.529, "b": 13.92, "c": 9.873}, "sites": [["La", "2a", 0.25, 0.25, 0.2288], ["La", "4e", 0.25, 0.5696, 0.2522], ["Pd", "2b", 0.25, 0.75, 0.0279], ["Pd", "2b", 0.25, 0.75, 0.5099], ["Pd", "4e", 0.25, 0.1101, 0.986], ["Pd", "4e", 0.25, 0.5609, 0.6089], ["Sn", "2a", 0.25, 0.25, 0.7965], ["Sn", "4e", 0.25, 0.1301, 0.5178], ["Sn", "4e", 0.25, 0.5774, 0.8845]], "relaxed_in": "r²SCAN", "starting_structure": "a calculated one from the Alexandria database"}, "values": {"mean_charges_e": {"La": 1.55, "Pd": -0.77, "Sn": -0.01}, "charges_of_unlike_sites_e": {"La1": 1.59, "La2": 1.53, "Pd1": -0.7, "Pd2": -0.65, "Pd3": -0.84, "Pd4": -0.78, "Sn1": -0.11, "Sn2": -0.03, "Sn3": 0.05}, "mean_basin_volumes_Å3": {"La": 22.2, "Pd": 21.6, "Sn": 23.1}}, "ground_state": {"method": "r²SCAN", "program": "our DFT code", "energy_above_hull_meV_per_atom": 19, "magnetic_order": "none"}, "run_times": {"this_property": ["Our DFT code, r²SCAN single point with Bader charges (28 atoms, 144 k-points): 2.1 min on 16 vCPUs (Intel Xeon)."]}}